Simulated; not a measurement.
{"material": "amorphous SiO₂/largely crystalline HfO₂ with an oxide layer of 75% W and 25% Sr", "family": "dipole layers between amorphous silica and largely crystalline hafnia", "design": {"dopant": "W", "codopant": "Sr", "share": 25}, "added_cations_1e14_per_cm2": {"Sr": 1.81, "W": 5.44}, "method": "Learned potentials made this structure. NEP89 quenched the two films, and PET-MAD relaxed them, and then, with every mass set to 25 u, melted the middle of the stack at 5000 K, held it at 3200 K for 4.5 ps, cooled it to 1400 K in 9 ps and then to 100 K, and relaxed it. r²SCAN at 500 eV (PAW, Γ point, dipole correction) then relaxed it for up to 12 steps, towards 0.12 eV/Å. Atoms tagged 0 stayed where the potentials put them, and those tagged 2 moved as one body. The undoped stacks' and crystalline oxides' values were calculated beforehand in the DFT code, with the same PAW files. A threshold shift is the vacuum step of a blank, which is the same stack with a layer of HfO₂, less this stack's.", "check_against_measurements": "This method missed its check: for six elements, differences between mean shifts were 0.32 V off, where 0.25 was allowed and predicting no change gives 0.44. That supports a large change's direction, and not its size. The other quantities are unchecked. Measured with Sr alone, in other stacks: the most negative of five caps of unknown dose (Kirsch et al., Applied Physics Letters, 2008), whose shifts were 0.25 to 0.6 V in size (Sivasubramani et al., VLSI Symposium 2007). No measured shift was compared for W.", "limits": "There is no silicon channel, gate metal or fixed charge, and the layer was put at the interface by hand. The potentials have no explicit long-range electrostatics. PET-MAD's energies favour large dipoles more than r²SCAN's do, so it probably exaggerates differences between layers. The slab's free faces can set its gap. The melt's height is fixed by an assumed volume for each oxide, which the added thickness mostly repeats.", "note": "This is one small glass. Its step scatters from glass to glass by 0.6 to 1.2 V, depending on the layer, so only the mean of many is a prediction. A state's shares are as the DFT code divides it among the atoms, and another division would give other shares.", "zero_of_the_shifts": "The blank only adds HfO₂ to HfO₂, which should shift nothing, yet its vacuum step lies 0.26 ± 0.05 V from that of the stack with no layer, for an unknown cause. So the zero of these shifts is unsure by about that much, and those from the blank were mostly more negative than the measured ones.", "threshold_shift_of_all_cells_V": {"mean": -0.501, "standard_error": 0.077, "cells": 128, "mean_from_the_stack_with_no_layer": -0.236}, "r2SCAN": {"vacuum_step_hafnia_less_silica_eV": -1.97, "slab_gap_eV": 2.883, "highest_filled_state_shares": {"Si": 0.04, "O": 0.94, "Hf": 0.0, "W": 0.0, "Sr": 0.02}, "lowest_empty_state_shares": {"Si": 0.01, "O": 0.4, "Hf": 0.02, "W": 0.57, "Sr": 0.0}, "threshold_shift_V": 0.49, "largest_force_left_eV_per_angstrom": 0.095, "dopants": {"Sr": {"effective_coordination_number": 5.0, "oxygen_bond_angstrom": 2.484, "share_of_its_oxygens_on_Si": 0.18, "share_of_its_oxygens_on_Hf": 0.55}, "W": {"effective_coordination_number": 4.03, "oxygen_bond_angstrom": 1.799, "share_of_its_oxygens_on_Si": 0.12, "share_of_its_oxygens_on_Hf": 0.5}}, "Si_O_Si_bridges": 45, "oxygens_on_one_Si": 6, "O_O_bonds": 0}, "structure_from_the_learned_potentials": {"cell_angstrom": [10.5, 10.5, 30.0], "elements": "Si O Si O O O O O O Si O O Si O O O Si O O O Si O O O Si O O O O O Si O Si Si Si Si Si Si O O O O O Si Si O O O Si O O Si O Si Si O O Si O Si O O O O Si O O O O O Si O O Hf O O O O O O O O Hf Hf O Hf O O Hf O O O O O O O O O Hf Hf Hf Hf Hf Hf Hf O Hf O O O O O Hf Hf Hf Hf O O O Hf O O O Hf O O O Hf O O O O O Hf Hf O O O O Hf O Hf O O O W W O O O O W O O Sr O Sr W O O O O O O W O O O O W O O", "tags": "0010100110000100011111110000010100001110001101101101011001100100011011102112212211121121212121122212121112211112112122112222112222121221121212211111111111111111111111111111", "positions_angstrom": [[4.132, 8.754, 5.709], [2.688, 8.373, 5.008], [10.221, 9.275, 11.55], [7.721, 10.191, 6.071], [8.826, 8.411, 11.838], [3.812, 10.216, 6.317], [1.936, 1.716, 5.828], [3.949, 3.108, 9.87], [1.018, 6.461, 12.441], [5.612, 3.394, 6.421], [0.353, 2.418, 7.918], [10.269, 0.332, 6.424], [8.254, 7.881, 8.245], [9.336, 2.7, 10.116], [8.756, 3.938, 7.68], [3.432, 5.638, 8.128], [9.342, 2.672, 8.511], [1.716, 2.147, 10.413], [8.364, 10.108, 19.286], [6.402, 2.24, 10.221], [1.493, 5.239, 13.378], [5.193, 4.864, 13.181], [8.098, 1.24, 12.016], [1.559, 6.07, 9.771], [0.407, 1.832, 6.379], [3.043, 1.366, 8.097], [9.001, 9.326, 8.228], [4.945, 4.82, 5.998], [0.233, 7.231, 5.329], [0.533, 8.244, 10.538], [9.237, 6.753, 5.768], [3.377, 8.024, 9.555], [8.638, 3.799, 6.053], [2.546, 6.866, 8.753], [3.883, 5.871, 6.573], [1.753, 7.31, 5.855], [0.556, 6.665, 10.887], [6.754, 2.079, 11.804], [3.785, 0.566, 10.537], [9.83, 2.774, 5.552], [2.514, 5.866, 5.677], [5.71, 3.415, 8.026], [0.086, 2.163, 12.362], [1.62, 2.51, 12.008], [7.04, 8.724, 5.851], [5.796, 4.794, 10.454], [0.581, 9.59, 12.811], [8.46, 1.379, 8.033], [5.5, 3.441, 9.61], [9.952, 0.133, 10.672], [4.424, 7.41, 6.597], [8.309, 7.041, 11.149], [5.634, 8.903, 5.047], [6.308, 4.93, 12.011], [9.516, 1.557, 11.288], [9.16, 6.843, 7.39], [8.917, 5.226, 5.34], [3.088, 1.773, 9.644], [7.782, 7.328, 9.651], [3.354, 1.25, 6.529], [6.888, 8.104, 7.373], [9.574, 6.027, 10.866], [7.098, 3.296, 5.756], [4.581, 2.198, 6.017], [8.854, 0.055, 7.183], [2.773, 1.633, 12.769], [3.818, 9.694, 12.626], [1.863, 7.658, 7.474], [7.223, 6.262, 12.06], [7.125, 3.561, 12.342], [3.994, 0.76, 12.18], [8.114, 7.74, 5.105], [9.234, 1.477, 24.938], [7.204, 1.463, 19.164], [8.147, 4.992, 21.384], [6.425, 1.474, 24.988], [9.235, 4.979, 24.936], [8.027, 8.535, 21.337], [1.495, 3.226, 23.177], [3.99, 8.475, 24.939], [0.034, 8.309, 20.933], [5.236, 5.155, 20.537], [4.282, 5.044, 14.854], [0.029, 10.224, 24.565], [4.2, 7.014, 12.022], [4.424, 3.375, 20.941], [3.985, 1.482, 24.934], [0.77, 0.233, 20.445], [7.862, 1.476, 23.465], [5.722, 1.96, 17.8], [4.026, 6.725, 22.979], [10.48, 5.198, 20.486], [9.241, 8.478, 24.939], [3.123, 8.515, 16.839], [5.017, 6.805, 15.589], [3.982, 4.979, 24.94], [6.424, 4.975, 24.99], [4.02, 3.233, 22.979], [9.17, 6.721, 20.743], [5.279, 6.726, 24.565], [9.49, 10.146, 20.963], [2.614, 4.977, 23.463], [9.324, 3.417, 20.759], [6.886, 8.663, 19.51], [3.986, 6.675, 20.787], [6.745, 3.226, 23.176], [0.032, 6.726, 24.561], [5.118, 4.068, 16.424], [5.894, 10.479, 19.889], [8.486, 1.48, 21.195], [5.445, 1.392, 12.495], [9.271, 3.225, 22.982], [1.706, 4.747, 19.554], [2.065, 1.442, 19.378], [7.862, 4.976, 23.465], [4.211, 10.044, 20.872], [9.274, 10.224, 22.981], [1.176, 4.977, 24.986], [10.348, 7.248, 18.587], [1.428, 8.617, 19.544], [1.175, 1.475, 24.992], [6.431, 8.478, 24.991], [6.748, 10.225, 23.173], [5.274, 3.226, 24.563], [0.549, 9.986, 18.089], [7.829, 6.242, 16.665], [6.75, 6.727, 23.178], [5.282, 10.224, 24.563], [1.498, 10.226, 23.177], [4.025, 10.223, 22.982], [10.392, 7.281, 15.558], [9.275, 6.728, 22.979], [5.996, 2.46, 20.446], [2.617, 8.477, 23.465], [2.611, 1.477, 23.466], [0.642, 2.887, 19.801], [2.943, 1.52, 17.481], [1.501, 6.728, 23.171], [0.544, 2.46, 16.702], [0.025, 3.225, 24.565], [2.805, 8.511, 21.345], [7.867, 8.476, 23.466], [1.182, 8.475, 24.988], [5.304, 8.21, 20.713], [8.695, 8.707, 17.033], [9.482, 6.782, 16.966], [4.352, 2.302, 16.642], [2.771, 4.95, 21.35], [2.874, 3.503, 15.497], [2.344, 6.769, 19.535], [2.587, 5.955, 14.343], [1.088, 3.997, 16.201], [7.762, 6.868, 19.33], [3.005, 10.01, 19.293], [6.601, 4.856, 18.377], [8.248, 3.217, 19.154], [1.604, 8.804, 14.62], [4.236, 8.486, 11.169], [10.124, 4.997, 16.939], [3.19, 1.418, 21.187], [0.503, 4.49, 14.458], [4.696, 1.311, 15.301], [1.97, 4.048, 12.382], [5.967, 8.928, 17.579], [9.562, 10.284, 17.047], [5.868, 8.812, 10.827], [10.26, 10.394, 15.474], [3.18, 3.267, 19.375], [4.687, 6.683, 18.462], [4.691, 7.777, 17.071], [8.415, 1.143, 17.307], [2.035, 4.823, 17.551]]}, "structure_after_r2SCAN": {"cell_angstrom": [10.5, 10.5, 30.0], "elements": "Si O Si O O O O O O Si O O Si O O O Si O O O Si O O O Si O O O O O Si O Si Si Si Si Si Si O O O O O Si Si O O O Si O O Si O Si Si O O Si O Si O O O O Si O O O O O Si O O Hf O O O O O O O O Hf Hf O Hf O O Hf O O O O O O O O O Hf Hf Hf Hf Hf Hf Hf O Hf O O O O O Hf Hf Hf Hf O O O Hf O O O Hf O O O Hf O O O O O Hf Hf O O O O Hf O Hf O O O W W O O O O W O O Sr O Sr W O O O O O O W O O O O W O O", "tags": "0010100110000100011111110000010100001110001101101101011001100100011011102112212211121121212121122212121112211112112122112222112222121221121212211111111111111111111111111111", "positions_angstrom": [[4.132, 8.754, 5.709], [2.688, 8.373, 5.008], [10.239, 9.32, 11.568], [7.721, 10.191, 6.071], [8.838, 8.465, 11.814], [3.812, 10.216, 6.317], [1.936, 1.716, 5.828], [3.983, 3.11, 9.885], [1.123, 6.494, 12.467], [5.612, 3.394, 6.421], [0.353, 2.418, 7.918], [10.269, 0.332, 6.424], [8.254, 7.881, 8.245], [9.35, 2.726, 10.116], [8.756, 3.938, 7.68], [3.432, 5.638, 8.128], [9.342, 2.672, 8.511], [1.744, 2.2, 10.422], [9.0, 10.521, 19.331], [6.447, 2.27, 10.222], [1.686, 5.31, 13.407], [5.293, 5.011, 13.252], [8.142, 1.287, 12.038], [1.576, 6.094, 9.794], [0.407, 1.832, 6.379], [3.043, 1.366, 8.097], [9.001, 9.326, 8.228], [4.945, 4.82, 5.998], [0.233, 7.231, 5.329], [0.588, 8.286, 10.596], [9.237, 6.753, 5.768], [3.385, 8.042, 9.526], [8.638, 3.799, 6.053], [2.546, 6.866, 8.753], [3.883, 5.871, 6.573], [1.753, 7.31, 5.855], [0.614, 6.706, 10.933], [6.785, 2.101, 11.806], [3.778, 0.574, 10.522], [9.83, 2.774, 5.552], [2.514, 5.866, 5.677], [5.71, 3.415, 8.026], [0.125, 2.24, 12.367], [1.666, 2.567, 12.016], [7.04, 8.724, 5.851], [5.808, 4.809, 10.478], [0.557, 9.635, 12.857], [8.46, 1.379, 8.033], [5.528, 3.459, 9.613], [10.004, 0.183, 10.692], [4.424, 7.41, 6.597], [8.355, 7.07, 11.154], [5.634, 8.903, 5.047], [6.346, 4.973, 12.023], [9.557, 1.607, 11.302], [9.16, 6.843, 7.39], [8.917, 5.226, 5.34], [3.096, 1.799, 9.633], [7.815, 7.313, 9.655], [3.354, 1.25, 6.529], [6.888, 8.104, 7.373], [9.634, 6.073, 10.925], [7.098, 3.296, 5.756], [4.581, 2.198, 6.017], [8.854, 0.055, 7.183], [2.801, 1.646, 12.765], [3.842, 9.71, 12.605], [1.863, 7.658, 7.474], [7.275, 6.292, 12.063], [7.114, 3.582, 12.37], [4.015, 0.78, 12.154], [8.114, 7.74, 5.105], [9.892, 1.864, 25.022], [7.818, 1.853, 19.168], [8.767, 5.364, 21.463], [7.083, 1.861, 25.072], [9.893, 5.366, 25.019], [8.632, 8.93, 21.4], [2.153, 3.612, 23.26], [4.648, 8.862, 25.023], [0.633, 8.696, 20.871], [5.866, 5.59, 20.772], [4.508, 5.343, 14.954], [0.687, 10.611, 24.648], [4.332, 7.072, 11.937], [5.034, 3.8, 21.009], [4.643, 1.869, 25.018], [1.373, 0.638, 20.481], [8.52, 1.863, 23.549], [6.304, 2.192, 17.76], [4.684, 7.112, 23.063], [11.068, 5.59, 20.548], [9.899, 8.864, 25.022], [3.352, 8.652, 17.422], [5.085, 7.2, 15.655], [4.64, 5.366, 25.023], [7.082, 5.362, 25.073], [4.678, 3.619, 23.063], [9.77, 7.108, 20.813], [5.937, 7.113, 24.648], [10.111, 10.528, 21.023], [3.272, 5.364, 23.547], [9.946, 3.788, 20.843], [7.513, 9.064, 19.502], [4.564, 7.073, 20.914], [7.403, 3.613, 23.259], [0.69, 7.113, 24.644], [5.499, 4.417, 16.504], [6.579, 10.898, 20.053], [9.077, 1.866, 21.302], [5.474, 1.382, 12.464], [9.929, 3.612, 23.065], [2.293, 5.158, 19.631], [2.694, 1.864, 19.505], [8.52, 5.363, 23.548], [4.842, 10.417, 20.945], [9.932, 10.611, 23.064], [1.834, 5.363, 25.07], [10.906, 7.53, 18.549], [2.055, 9.005, 19.468], [1.833, 1.862, 25.076], [7.089, 8.864, 25.074], [7.406, 10.612, 23.256], [5.933, 3.613, 24.646], [1.034, 10.276, 18.129], [8.196, 6.586, 16.816], [7.408, 7.114, 23.262], [5.94, 10.611, 24.647], [2.156, 10.613, 23.26], [4.683, 10.61, 23.066], [10.682, 7.553, 15.557], [9.933, 7.114, 23.062], [6.589, 3.02, 20.259], [3.276, 8.864, 23.549], [3.269, 1.863, 23.549], [1.29, 3.29, 19.976], [3.476, 1.879, 17.59], [2.159, 7.115, 23.254], [0.992, 2.726, 16.956], [0.683, 3.612, 24.649], [3.461, 8.905, 21.455], [8.525, 8.863, 23.55], [1.84, 8.861, 25.072], [5.879, 8.577, 20.613], [9.104, 9.027, 17.194], [9.884, 7.075, 17.032], [4.884, 2.631, 16.723], [3.382, 5.318, 21.445], [3.216, 3.804, 15.596], [2.907, 7.144, 19.689], [2.792, 6.117, 14.294], [1.445, 4.248, 16.331], [8.346, 7.246, 19.417], [3.619, 10.435, 19.397], [7.154, 5.17, 18.593], [8.946, 3.549, 19.194], [1.873, 8.94, 14.481], [4.279, 8.547, 11.094], [10.47, 5.27, 16.984], [3.86, 1.826, 21.273], [0.786, 4.584, 14.573], [5.119, 1.722, 15.301], [2.072, 4.092, 12.398], [6.28, 9.155, 17.746], [10.036, 10.58, 17.115], [5.889, 8.924, 10.709], [10.734, 10.614, 15.538], [3.808, 3.712, 19.428], [5.141, 6.765, 18.509], [4.985, 7.999, 17.276], [8.92, 1.48, 17.311], [2.404, 5.181, 17.611]]}, "run_times": ["melt and quench of 2 cells with the learned potential PET-MAD, 64 runs (172 atoms): 2,326 to 5,954 s each on 4 vCPUs (AMD EPYC, Intel Xeon).", "r²SCAN relaxation, 128 runs (172 atoms): 147 to 1,812 s each on 16 vCPUs (AMD EPYC, Intel Xeon).", "HSE06 single point, 4 runs (172 atoms): 486 to 867 s each on 16 vCPUs (AMD EPYC, Intel Xeon)."]}